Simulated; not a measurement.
{"formula": "CeI2Br6", "space_group": "C2/c", "property": "electric field gradients and quadrupole couplings", "method": {"name": "r²SCAN+rVV10", "program": "dft", "known_error": "In our tests on 74 crystals, 83 quadrupole couplings of various elements lay typically 10% from the measured ones, and within 25% four times in five, though small ones can be far off."}, "notes": ["The gradients are for atoms at rest. Vzz is the tensor's principal value of largest size. A coupling is the size of eQVzz/h, for the isotope's tabulated quadrupole moment Q (Stone, IAEA, INDC(NDS)-0833, 2021). A site's number counts its element's sites in the structure's order.", "Spin–orbit coupling is left out, which can move the gradients at and beside Ce and I. In our tests it moved some heavy elements' by next to nothing, and Bi's in Bi₂Se₃ by over half.", "The remaining notes are on the crystal's structure and ground state.", "r²SCAN leaves the 4f electron of trivalent Ce at the Fermi level, which can make an insulator a metal. A partly filled 4f shell has several states in r²SCAN, and a calculation can end in one that is up to 0.1 eV per atom above the lowest.", "The ground state's two gaps alone don't show whether spin–orbit coupling has inverted the bands.", "With spin–orbit coupling a gap in r²SCAN+rVV10 is usually too narrow, unless the bands are inverted, so it needn't be nearer the real one than the gap without."], "caution": "The crystal's structure or ground state is in some doubt; see the notes after the results.", "structure": {"cell": {"a": 14, "b": 12.969, "c": 7.716, "beta": 98.78}, "sites": [["Ce", "4e", 0, 0.0868, 0.25], ["I", "8f", 0.1368, 0.5001, 0.1621], ["Br", "8f", 0.1049, 0.0749, 0.9576], ["Br", "8f", 0.1245, 0.2246, 0.406], ["Br", "8f", 0.1343, 0.3534, 0.9095]], "relaxed_in": "r²SCAN+rVV10", "starting_structure": "a calculated one from the Alexandria database"}, "values": {"sites": {"Ce": {"Vzz_1e21_V_per_m2": null}, "I": {"Vzz_1e21_V_per_m2": 176, "asymmetry": 0.0, "isotope": "127I", "quadrupole_coupling_size_MHz": 2930, "highest_NQR_line_MHz": 879}, "Br1": {"Vzz_1e21_V_per_m2": -9.56, "asymmetry": 0.56, "Vzz_axis": "at 89° to its shortest bond (to Ce)", "isotope": "79Br", "quadrupole_coupling_size_MHz": 71.4, "highest_NQR_line_MHz": 37.5}, "Br2": {"Vzz_1e21_V_per_m2": 4.9, "asymmetry": 0.66, "Vzz_axis": "towards a neighbouring Ce", "isotope": "79Br", "quadrupole_coupling_size_MHz": 36.6, "highest_NQR_line_MHz": 19.6}, "Br3": {"Vzz_1e21_V_per_m2": -47.9, "asymmetry": 0.17, "Vzz_axis": "at 89° to its shortest bond (to I)", "isotope": "79Br", "quadrupole_coupling_size_MHz": 358, "highest_NQR_line_MHz": 180}}}, "ground_state": {"method": "r²SCAN+rVV10", "program": "dft", "energy_above_hull_meV_per_atom": 60, "magnetic_order": "none"}, "notes_on_the_results": {"notes": ["In 10²¹ V/m², Vzz comes out as +7.75 (asymmetry 0.53) at Ce. That isn't given as a value, since the f shell may be partly filled, and this calculation can't be relied on for which of its orbitals are filled.", "By Löwdin's projections, Br1's p orbital along the axis of Vzz holds 1.83 electrons, and the two across it 1.72 each on average; Br2's p orbital along the axis of Vzz holds 1.67 electrons, and the two across it 1.79 each on average; Br3's p orbital along the axis of Vzz holds 1.98 electrons, and the two across it 1.56 each on average. These counts move charge from anions to cations, so they compare only between sites with like neighbours, and to about 0.03 electron. In our tests such counts followed large changes of a gradient, but not always those of about 10%.", "The remaining notes are on the crystal's structure and ground state.", "In r²SCAN+rVV10, a gap as narrow as this crystal's is often half the real one, or less.", "Its Ce comes out tetravalent, with no moment, which is doubtful in a compound without N, O, F or Cl: in our tests Ce was trivalent in all 30 such compounds that had a gap and a measured structure, though most of their formulas ask for that. So the real crystal, if it exists, may have moments on Ce, and then a narrower gap or none, whatever the method's usual error."]}, "run_times": {"this_property": ["r²SCAN+rVV10 single point with electric field gradients (18 atoms, 75 k-points): 2.1 min on 16 vCPUs (Intel Xeon).", "r²SCAN+rVV10 single point (18 atoms, 75 k-points): 1.8 min on 16 vCPUs (Intel Xeon).", "Together these used 62 vCPU-minutes."]}}